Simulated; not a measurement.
{"material": "amorphous SiO₂/largely crystalline HfO₂ with an oxide layer of 75% Ga and 25% Al", "family": "dipole layers between amorphous silica and largely crystalline hafnia", "design": {"dopant": "Al", "codopant": "Ga", "share": 75}, "added_cations_1e14_per_cm2": {"Al": 1.81, "Ga": 5.44}, "method": "Learned potentials made this structure. NEP89 quenched the two films, and PET-MAD relaxed them, and then, with every mass set to 25 u, melted the middle of the stack at 5000 K, held it at 3200 K for 4.5 ps, cooled it to 1400 K in 9 ps and then to 100 K, and relaxed it. r²SCAN at 500 eV (PAW, Γ point, dipole correction) then relaxed it for up to 12 steps, towards 0.12 eV/Å. Atoms tagged 0 stayed where the potentials put them, and those tagged 2 moved as one body. The undoped stacks' and crystalline oxides' values were calculated beforehand in the DFT code, with the same PAW files. A threshold shift is the vacuum step of a blank, which is the same stack with a layer of HfO₂, less this stack's.", "check_against_measurements": "This method missed its check: for six elements, differences between mean shifts were 0.32 V off, where 0.25 was allowed and predicting no change gives 0.44. That supports a large change's direction, and not its size. The other quantities are unchecked. Measured with Al alone, in other stacks: +40 mV for each 10¹⁴/cm² (Suarez-Segovia et al., IEEE Electron Device Letters), and +0.12 V for 0.56 nm of its oxide (Zheng et al., IEEE Transactions on Electron Devices, 2022). No measured shift was compared for Ga.", "limits": "There is no silicon channel, gate metal or fixed charge, and the layer was put at the interface by hand. The potentials have no explicit long-range electrostatics. PET-MAD's energies favour large dipoles more than r²SCAN's do, so it probably exaggerates differences between layers. The slab's free faces can set its gap. The melt's height is fixed by an assumed volume for each oxide, which the added thickness mostly repeats.", "note": "This is one small glass. Its step scatters from glass to glass by 0.6 to 1.2 V, depending on the layer, so only the mean of many is a prediction. A state's shares are as the DFT code divides it among the atoms, and another division would give other shares.", "zero_of_the_shifts": "The blank only adds HfO₂ to HfO₂, which should shift nothing, yet its vacuum step lies 0.26 ± 0.05 V from that of the stack with no layer, for an unknown cause. So the zero of these shifts is unsure by about that much, and those from the blank were mostly more negative than the measured ones.", "threshold_shift_of_all_cells_V": {"mean": 0.098, "standard_error": 0.073, "cells": 128, "mean_from_the_stack_with_no_layer": 0.363}, "r2SCAN": {"vacuum_step_hafnia_less_silica_eV": -2.199, "slab_gap_eV": 4.279, "highest_filled_state_shares": {"O": 0.96, "Si": 0.04, "Hf": 0.0, "Al": 0.0, "Ga": 0.0}, "lowest_empty_state_shares": {"O": 0.4, "Si": 0.0, "Hf": 0.58, "Al": 0.0, "Ga": 0.02}, "threshold_shift_V": 0.573, "largest_force_left_eV_per_angstrom": 0.052, "dopants": {"Al": {"effective_coordination_number": 4.4, "oxygen_bond_angstrom": 1.821, "share_of_its_oxygens_on_Si": 0.33, "share_of_its_oxygens_on_Hf": 0.56}, "Ga": {"effective_coordination_number": 4.37, "oxygen_bond_angstrom": 1.9, "share_of_its_oxygens_on_Si": 0.29, "share_of_its_oxygens_on_Hf": 0.75}}, "Si_O_Si_bridges": 43, "oxygens_on_one_Si": 10, "O_O_bonds": 0}, "structure_from_the_learned_potentials": {"cell_angstrom": [10.5, 10.5, 29.0], "elements": "O Si O O O O O O O O O O O Si Si Si O O Si Si O O O O Si Si O Si Si O Si O Si O O O O Si O Si Si O O O Si O O O O O Si O O O O O O O Si O Si O Si O O Si Si Si Si O O O O Hf O O O Hf O O O Hf O O Hf O O Hf Hf O O Hf O O O O Hf O O O O Hf Hf O Hf O Hf Hf O Hf O O O Hf O O Hf O O Hf O O O Hf Hf O Hf O O O O Hf Hf O O Hf O O O O O Hf O O O O Al Ga Ga O O O O Ga O O O O Ga Ga Al O Ga O", "tags": "10011000111011110011001000001110011011000111110101101001111000011100110012112122211122112221111112212122222121121222112122112111221221122111222111111111111111111111", "positions_angstrom": [[0.689, 9.353, 14.741], [8.002, 7.991, 6.282], [7.133, 3.147, 7.652], [8.021, 6.523, 9.743], [0.974, 6.209, 10.717], [8.863, 3.274, 5.745], [6.727, 7.056, 5.895], [1.797, 2.548, 8.732], [0.45, 7.133, 13.178], [5.142, 7.869, 12.734], [7.137, 5.975, 12.852], [3.029, 1.208, 6.818], [0.624, 9.516, 12.026], [7.021, 0.168, 13.984], [10.244, 3.174, 12.182], [3.324, 4.696, 13.605], [7.755, 9.486, 5.62], [6.931, 1.698, 5.396], [6.188, 4.832, 12.215], [4.585, 7.86, 11.215], [6.109, 5.636, 8.028], [7.339, 0.576, 7.756], [0.394, 3.239, 10.683], [2.779, 5.827, 8.633], [5.842, 5.8, 6.441], [6.678, 1.872, 8.523], [9.803, 2.257, 8.2], [6.895, 0.259, 6.197], [3.057, 9.432, 9.521], [2.043, 4.955, 12.7], [0.721, 5.81, 12.28], [10.271, 7.116, 8.413], [10.006, 3.238, 6.882], [1.737, 10.339, 9.755], [6.489, 3.259, 12.415], [5.298, 10.439, 6.2], [6.076, 4.993, 10.592], [7.329, 2.064, 11.697], [10.113, 4.796, 7.328], [2.876, 5.554, 7.034], [8.895, 7.682, 9.071], [7.042, 1.973, 10.091], [8.842, 2.429, 12.027], [5.674, 0.784, 14.735], [1.104, 8.637, 13.319], [0.632, 2.424, 13.287], [8.03, 8.326, 7.866], [3.473, 6.689, 11.056], [1.516, 6.285, 6.448], [0.334, 1.571, 16.182], [0.271, 9.91, 10.491], [4.183, 9.732, 8.365], [6.948, 0.672, 12.424], [0.881, 2.665, 6.233], [4.234, 6.1, 6.31], [9.598, 8.848, 10.018], [1.932, 7.041, 17.895], [2.248, 8.079, 9.23], [2.313, 6.635, 9.921], [3.01, 3.944, 6.84], [10.464, 6.344, 6.989], [6.355, 4.455, 5.625], [4.367, 0.51, 7.403], [10.015, 4.766, 12.512], [10.178, 0.879, 10.21], [6.439, 6.16, 9.546], [2.219, 2.569, 7.152], [7.271, 3.165, 6.04], [0.35, 2.182, 9.466], [5.69, 7.519, 10.058], [9.401, 7.14, 5.983], [5.075, 1.674, 8.306], [7.429, 7.423, 19.985], [9.129, 10.107, 23.176], [3.684, 9.95, 19.428], [3.893, 7.336, 19.855], [5.629, 8.643, 21.783], [9.074, 6.146, 19.473], [2.129, 0.866, 21.596], [2.13, 3.392, 21.785], [7.379, 0.9, 23.552], [4.491, 1.988, 15.713], [5.612, 4.003, 18.664], [9.434, 7.658, 18.108], [7.378, 7.525, 22.073], [3.877, 6.151, 23.544], [7.224, 9.058, 14.012], [2.532, 5.392, 16.672], [2.129, 10.108, 23.178], [3.88, 8.959, 23.604], [9.127, 0.861, 21.593], [5.486, 0.487, 19.363], [7.337, 10.019, 19.693], [6.852, 4.184, 16.421], [4.72, 4.995, 12.906], [7.329, 2.041, 19.767], [7.558, 3.589, 18.249], [3.879, 0.901, 23.548], [2.129, 8.641, 21.786], [5.6, 9.235, 17.972], [5.63, 6.117, 21.591], [3.727, 3.3, 18.673], [3.879, 2.276, 22.077], [9.129, 3.386, 21.788], [5.629, 4.86, 23.173], [7.376, 3.711, 23.603], [3.877, 7.527, 22.075], [0.411, 3.036, 17.772], [7.378, 8.959, 23.6], [3.726, 8.375, 18.017], [3.938, 1.866, 20.04], [0.38, 3.708, 23.603], [7.495, 4.903, 19.812], [5.63, 10.11, 23.176], [9.13, 8.638, 21.785], [0.376, 6.149, 23.553], [8.994, 0.719, 19.413], [4.369, 6.283, 17.467], [9.132, 6.11, 21.592], [1.924, 0.509, 19.471], [2.123, 6.115, 21.594], [3.88, 3.71, 23.602], [5.687, 6.982, 15.046], [7.514, 8.572, 18.242], [0.378, 7.521, 22.078], [1.142, 4.003, 16.04], [5.604, 5.842, 19.495], [9.516, 4.543, 18.304], [0.38, 8.958, 23.604], [7.378, 6.152, 23.544], [3.294, 3.206, 14.254], [2.128, 4.859, 23.176], [7.378, 2.273, 22.078], [0.517, 7.043, 19.955], [3.8, 4.855, 19.978], [0.379, 2.273, 22.077], [5.629, 3.393, 21.782], [0.24, 1.991, 19.802], [8.712, 10.113, 17.527], [1.849, 4.497, 18.508], [5.632, 0.867, 21.596], [9.129, 4.858, 23.176], [0.377, 0.898, 23.548], [0.192, 9.849, 19.544], [1.801, 9.53, 17.725], [3.802, 3.799, 16.678], [0.552, 8.304, 18.547], [2.299, 6.019, 19.7], [2.048, 9.866, 15.831], [8.962, 2.097, 17.748], [6.868, 6.645, 17.794], [5.052, 1.573, 17.649], [8.258, 0.903, 14.721], [5.968, 5.786, 16.412], [2.156, 1.934, 18.11], [2.702, 8.468, 13.34], [3.495, 8.648, 15.953], [3.952, 9.303, 10.866], [9.178, 0.808, 16.202], [3.963, 7.677, 14.4], [6.639, 7.469, 13.613], [2.769, 1.033, 15.444], [1.469, 2.452, 14.863], [3.172, 5.897, 14.781]]}, "structure_after_r2SCAN": {"cell_angstrom": [10.5, 10.5, 29.0], "elements": "O Si O O O O O O O O O O O Si Si Si O O Si Si O O O O Si Si O Si Si O Si O Si O O O O Si O Si Si O O O Si O O O O O Si O O O O O O O Si O Si O Si O O Si Si Si Si O O O O Hf O O O Hf O O O Hf O O Hf O O Hf Hf O O Hf O O O O Hf O O O O Hf Hf O Hf O Hf Hf O Hf O O O Hf O O Hf O O Hf O O O Hf Hf O Hf O O O O Hf Hf O O Hf O O O O O Hf O O O O Al Ga Ga O O O O Ga O O O O Ga Ga Al O Ga O", "tags": "10011000111011110011001000001110011011000111110101101001111000011100110012112122211122112221111112212122222121121222112122112111221221122111222111111111111111111111", "positions_angstrom": [[0.661, 9.284, 14.682], [8.002, 7.991, 6.282], [7.133, 3.147, 7.652], [8.033, 6.517, 9.75], [0.914, 6.203, 10.678], [8.863, 3.274, 5.745], [6.727, 7.056, 5.895], [1.797, 2.548, 8.732], [0.394, 7.07, 13.137], [5.118, 7.796, 12.694], [7.135, 5.842, 12.81], [3.029, 1.208, 6.818], [0.596, 9.478, 11.993], [7.07, 0.012, 13.829], [10.229, 3.118, 12.155], [3.315, 4.615, 13.445], [7.755, 9.486, 5.62], [6.931, 1.698, 5.396], [6.186, 4.719, 12.143], [4.554, 7.815, 11.175], [6.109, 5.636, 8.028], [7.339, 0.576, 7.756], [0.345, 3.259, 10.649], [2.779, 5.827, 8.633], [5.842, 5.8, 6.441], [6.678, 1.872, 8.523], [9.803, 2.257, 8.2], [6.895, 0.259, 6.197], [3.049, 9.43, 9.508], [2.014, 4.889, 12.582], [0.677, 5.754, 12.228], [10.271, 7.116, 8.413], [10.006, 3.238, 6.882], [1.739, 10.342, 9.754], [6.437, 3.145, 12.408], [5.298, 10.439, 6.2], [6.14, 4.887, 10.527], [7.323, 1.988, 11.669], [10.113, 4.796, 7.328], [2.876, 5.554, 7.034], [8.895, 7.682, 9.071], [7.062, 1.975, 10.072], [8.814, 2.39, 12.045], [5.79, 0.671, 14.636], [1.061, 8.569, 13.254], [0.671, 2.317, 13.172], [8.03, 8.326, 7.866], [3.418, 6.676, 11.035], [1.516, 6.285, 6.448], [0.359, 1.307, 16.015], [0.264, 9.912, 10.467], [4.183, 9.732, 8.365], [6.952, 0.538, 12.284], [0.881, 2.665, 6.233], [4.234, 6.1, 6.31], [9.585, 8.859, 10.0], [1.794, 6.828, 17.64], [2.22, 8.086, 9.22], [2.264, 6.634, 9.898], [3.01, 3.944, 6.84], [10.464, 6.344, 6.989], [6.355, 4.455, 5.625], [4.367, 0.51, 7.403], [9.994, 4.701, 12.528], [10.184, 0.888, 10.217], [6.464, 6.114, 9.538], [2.219, 2.569, 7.152], [7.271, 3.165, 6.04], [0.347, 2.184, 9.452], [5.68, 7.443, 10.065], [9.401, 7.14, 5.983], [5.075, 1.674, 8.306], [7.252, 7.112, 19.7], [8.983, 9.809, 22.924], [3.589, 9.693, 19.202], [3.724, 7.073, 19.642], [5.482, 8.345, 21.53], [8.899, 5.831, 19.188], [1.982, 0.568, 21.344], [1.983, 3.093, 21.532], [7.233, 0.602, 23.299], [4.724, 2.031, 15.543], [5.465, 3.754, 18.446], [9.308, 7.362, 17.852], [7.232, 7.226, 21.82], [3.731, 5.853, 23.291], [7.236, 8.902, 13.913], [2.38, 5.173, 16.473], [1.983, 9.81, 22.925], [3.734, 8.661, 23.351], [8.981, 0.562, 21.341], [5.393, 0.204, 19.118], [7.257, 9.712, 19.411], [6.317, 3.654, 16.05], [4.696, 4.96, 12.75], [7.202, 1.756, 19.511], [7.364, 3.245, 18.027], [3.733, 0.603, 23.295], [1.983, 8.343, 21.533], [5.5, 8.92, 17.759], [5.483, 5.819, 21.338], [3.564, 3.059, 18.5], [3.732, 1.978, 21.824], [8.982, 3.088, 21.535], [5.483, 4.562, 22.92], [7.23, 3.412, 23.35], [3.731, 7.229, 21.822], [0.276, 2.778, 17.542], [7.232, 8.66, 23.347], [3.605, 8.147, 17.804], [3.826, 1.576, 19.803], [0.234, 3.41, 23.35], [7.358, 4.564, 19.587], [5.484, 9.811, 22.924], [8.984, 8.34, 21.532], [0.23, 5.851, 23.3], [8.898, 0.411, 19.142], [4.284, 6.07, 17.302], [8.986, 5.812, 21.339], [1.813, 0.236, 19.231], [1.977, 5.817, 21.341], [3.733, 3.412, 23.35], [5.643, 6.822, 14.96], [7.403, 8.266, 17.944], [0.232, 7.223, 21.825], [1.041, 3.789, 15.835], [5.475, 5.579, 19.249], [9.302, 4.238, 18.003], [0.233, 8.659, 23.352], [7.232, 5.854, 23.291], [3.362, 3.132, 14.087], [1.982, 4.561, 22.923], [7.231, 1.975, 21.825], [0.367, 6.764, 19.697], [3.658, 4.609, 19.761], [0.233, 1.974, 21.824], [5.482, 3.095, 21.53], [0.09, 1.712, 19.564], [8.633, 9.8, 17.254], [1.659, 4.268, 18.328], [5.485, 0.569, 21.343], [8.983, 4.56, 22.924], [0.23, 0.6, 23.296], [0.054, 9.567, 19.302], [1.705, 9.322, 17.538], [3.62, 3.612, 16.56], [0.415, 8.036, 18.29], [2.148, 5.771, 19.466], [2.077, 9.862, 15.684], [8.847, 1.793, 17.489], [6.878, 6.186, 17.514], [5.056, 1.354, 17.456], [8.381, 0.705, 14.464], [5.78, 5.46, 16.185], [2.033, 1.707, 17.944], [2.652, 8.376, 13.254], [3.469, 8.561, 15.798], [3.953, 9.271, 10.844], [9.248, 0.46, 15.952], [3.926, 7.567, 14.281], [6.611, 7.328, 13.548], [2.886, 0.983, 15.302], [1.578, 2.271, 14.708], [3.143, 5.774, 14.664]]}, "run_times": ["melt and quench of 2 cells with the learned potential PET-MAD, 64 runs (164 atoms): 2,758 to 4,999 s each on 4 vCPUs (AMD EPYC, Intel Xeon).", "r²SCAN relaxation, 128 runs (164 atoms): 114 to 558 s each on 16 vCPUs (AMD EPYC, Intel Xeon).", "HSE06 single point, 4 runs (164 atoms): 427 to 525 s each on 16 vCPUs (AMD EPYC)."]}